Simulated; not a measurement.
{"formula": "Mg2CrWO6", "space_group": "P2_1/c", "property": "a calculation that gave no result", "of": {"calculation": "magnetocrystalline anisotropy", "settings": {"functional": "r2SCAN", "self-consistent": false}}, "method": {"name": "magnetocrystalline anisotropy, for the crystal as relaxed in r²SCAN+U (U = 1 eV on Cr and 3 eV on W)", "program": "dft"}, "notes": ["The remaining notes are on the crystal's structure and ground state.", "The gap in r²SCAN+U may be too narrow, but a U on Mo or W can also open a gap in a crystal that is really a metal.", "The magnetic orders were compared without spin–orbit coupling, which is strong on W, and can change which is lowest.", "r²SCAN+U can choose the wrong magnetic order, or give one to a crystal that really has none."], "caution": "The crystal's structure or ground state is in some doubt; see the notes after the results.", "structure": {"cell": {"a": 5.105, "b": 5.282, "c": 9.049, "beta": 124.13}, "sites": [["Mg", "4e", 0.2484, 0.0482, 0.7476], ["Cr", "2a", 0, 0, 0], ["W", "2d", 0.5, 0, 0.5], ["O", "4e", 0.126, 0.0765, 0.251], ["O", "4e", 0.2436, 0.6781, 0.0609], ["O", "4e", 0.3937, 0.1824, 0.0718]], "relaxed_in": "r²SCAN+U (U = 1 eV on Cr and 3 eV on W)", "starting_structure": "a calculated one from the Alexandria database"}, "ground_state": {"method": "r²SCAN+U", "program": "dft", "energy_above_hull_meV_per_atom": 104, "magnetic_order": "ferromagnetic"}, "notes_on_the_results": {"notes": ["The anisotropy is not settled, since the spins' response to spin–orbit coupling comes out unstable. An unstable response may be the method's fault, or the calculated collinear order may be no minimum.", "The remaining notes are on the crystal's structure and ground state.", "Another structure of this formula, one from the Materials Project in space group P1, lies 22 meV per atom below the crystal.", "The lowest calculated mixture of competing phases rests on the fitted energy of W, with which that metal's compounds are usually off by 0.1 eV for each of its atoms, and seldom by over 0.3. Alloys and other metal-rich compounds of W are left out in r²SCAN+U, and one of them might lower the mixture.", "The gap depends on the magnetic order: on the k-points of the final runs in r²SCAN+U, an order with opposed spins at +6.1 meV per Cr or W atom has a gap about 0.3 eV wider than the given order's."]}, "run_times": {"this_calculation": ["r²SCAN single point with force-theorem magnetic anisotropy, stopped by an error, 3 runs (20 atoms, 54 k-points, spin-polarised): 28 to 91 s each on 16 vCPUs (AMD EPYC), summing to 2.5 min."]}}